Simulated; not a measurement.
{"formula": "ZnTlSb", "space_group": "Pnma", "property": "relaxed structure and formation energy", "method": {"name": "r²SCAN+rVV10", "program": "our DFT code"}, "notes": ["A learned potential took the relaxation's first steps, and DFT finished it. No distortion of lower symmetry was looked for, except any that an order of spins or orbitals brings, so the crystal may be unstable against one.", "The hull is built from a list of measured and predicted phases of these elements, in the same method. Most of those were relaxed by a learned potential and then loosely by DFT, which in a few left the potential's cell as it was.", "Without spin–orbit coupling, which lowers free atoms of Tl, Pb, Bi and Po, the cohesive energy is too high.", "The formation energy is relative to hcp Zn, hcp Tl and rhombohedral Sb.", "Our list of phases has no other structure of this formula, so none was compared.", "With spin–orbit coupling a gap in r²SCAN+rVV10 is usually too narrow, so it needn't be nearer the real one than the gap without."], "caution": "Some of these results are doubtful; see the notes after them.", "structure": {"cell": {"a": 8.692, "b": 4.705, "c": 7.427}, "sites": [["Zn", "4c", 0.1577, 0.25, 0.0892], ["Tl", "4c", 0.4841, 0.25, 0.8365], ["Sb", "4c", 0.3262, 0.25, 0.3966]], "relaxed_in": "r²SCAN+rVV10", "before_relaxation": {"source": "a calculated one, made by putting other elements into a structure from the Materials Project or the Crystallography Open Database and relaxing it with the learned potential PET-OMat", "space_group": "Pnma", "cell": {"a": 8.593, "b": 4.787, "c": 7.792}, "sites": [["Zn", "4c", 0.1594, 0.25, 0.0929], ["Tl", "4c", 0.4808, 0.25, 0.8314], ["Sb", "4c", 0.3242, 0.25, 0.4036]]}}, "values": {"formation_energy_eV_per_atom": -0.067, "energy_above_hull_meV_per_atom": 0, "cohesive_energy_eV_per_atom": 2.34, "band_gap_eV": 0.28, "gap_is_direct": false, "least_direct_gap_eV": 0.38, "density_g_per_cm3": 8.56, "volume_Å3_per_atom": 25.31, "magnetic_order": "none", "formation_energy_with_spin_orbit_eV_per_atom": -0.037, "band_gap_with_spin_orbit_eV": 0.0, "states_at_fermi_level_with_spin_orbit_per_eV_per_atom": 0.004, "dimensions_of_bonding": 3, "is_polar": false, "nearest_neighbours_Å": {"Zn–Sb": 2.71, "Zn–Tl": 3.23}, "neighbours": {"Zn": "4 Sb (1 at 2.71, 2 at 2.76 and 1 at 2.88 Å) and 4 Tl (2 at 3.23, 1 at 3.40 and 1 at 3.50 Å)", "Tl": "4 Zn (2 at 3.23, 1 at 3.40 and 1 at 3.50 Å), 6 Sb at 3.35 to 3.61 Å and 2 Tl at 3.39 Å", "Sb": "4 Zn (1 at 2.71, 2 at 2.76 and 1 at 2.88 Å) and 6 Tl at 3.35 to 3.61 Å"}, "shortest_distances_of_other_pairs_Å": {"Zn–Zn": 3.85}, "lowest_mixture_of_other_formulas": [{"formula": "Zn3Tl2Sb3", "space_group": "C2/m", "share_of_atoms": 0.889, "formation_energy_eV_per_atom": -0.064, "structure_is_by_analogy": true}, {"formula": "Tl", "share_of_atoms": 0.111}], "energy_above_that_mixture_meV_per_atom": -10}, "notes_on_the_results": {"notes": ["The values with spin–orbit coupling rest on a further run, with no atom moved. All the others leave it out. In our tests on six compounds, our DFT code and VASP differed by 0.01 eV per atom on average in the coupling's effect on the formation energy. The states at the Fermi level that it has with the coupling are averaged over about 0.1 eV, and the mesh of k-points doesn't resolve so few.", "With a gap as narrow as this crystal's, r²SCAN+rVV10 can put the wrong valley lowest, as it does in Ge.", "The relaxed crystal is itself among the listed phases, one built by analogy with a form of CdTlSb.", "No moments survive from a start with parallel spins.", "The band gap is indirect, from a point near k = (0.22, 0, 0) to a point near k = (0, 0, 0.43). The least direct gap lies at a point near k = (0.21, 0, 0). Here k is in the reciprocal axes of the conventional cell.", "With spin–orbit coupling any gap is at most 0.03 eV.", "In r²SCAN+rVV10, a gap as narrow as this crystal's is often half the real one, or less."], "on_the_method": {"known_error": "On compounds with a large volume per atom in our tests, it missed measured formation enthalpies by 0.06 eV per atom and volumes by 1.7% on average. Its competing phases and elements may have used any of our builds. Put on one zero, their energies agreed within 0.13 meV per atom in nine of ten, but about one magnetic run in fifty ended in another state."}}, "run_times": {"relaxation_and_ground_state": ["The learned potential PET-MAD, first guess at the structure, which DFT may not use (12 atoms): 18 s on 4 vCPUs (Intel Xeon).", "Our DFT code, r²SCAN+rVV10 single point, 4 runs (12 atoms): from 6 s (54 k-points, light settings) to 35 s (45 k-points, spin-polarised) on 4 vCPUs (Intel Xeon), summing to 96 s.", "Our DFT code, r²SCAN+rVV10 single point (12 atoms, 192 k-points): 14 s on 16 vCPUs (Intel Xeon).", "Our DFT code, r²SCAN+rVV10 relaxation, 2 runs (12 atoms): 16 s (144 k-points, 5 steps) and 25 s (60 k-points, 8 steps) on 16 vCPUs (Intel Xeon).", "Our DFT code, r²SCAN+rVV10 single point with band energies, 2 runs (12 atoms, 90 k-points): 11 s (bands at 56 k-points) and 17 s (bands at 112 k-points) on 16 vCPUs (Intel Xeon).", "Our DFT code, r²SCAN+rVV10 single point with band energies (12 atoms, 90 k-points, bands at 14 k-points): 35 s on 4 vCPUs (Intel Xeon).", "Our DFT code, r²SCAN+rVV10+SOC single point with band energies (12 atoms, 54 k-points, bands at 16 k-points): 34 s on 16 vCPUs (Intel Xeon).", "Our DFT code, r²SCAN+rVV10+SOC single point with density of states (12 atoms, 72 k-points, 576-point k-mesh for the density of states): 7.0 min on 16 vCPUs (Intel Xeon).", "Together these used 2.5 vCPU-hours."]}}